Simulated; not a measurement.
{"formula": "Al2Mo3O12", "space_group": "P2_1/c", "property": "relaxed structure and ground state", "method": {"name": "HSEsol", "program": "dft", "in_general": "The crystal is relaxed with density functional theory in a plane-wave PAW code, using HSEsol, a hybrid of PBEsol with a quarter of exact exchange at short range, with spin. DFT starts from a learned potential's guess (PET-MAD or PET-OMat) where that lies near the starting structure, and from the starting structure too where the guess goes far. A few collinear magnetic orders are tried wherever a moment survives, and the relaxation keeps the starting symmetry unless such an order lowers it. All this is at 0 K, for perfectly ordered crystals, without zero-point energy, spin–orbit coupling, a Hubbard U or long-range dispersion forces. Here r²SCAN relaxes each crystal first and searches its magnetic orders. HSEsol then relaxes it again on a coarser k-mesh, and its energy is corrected to the usual mesh by the change that r²SCAN shows between the two. In HSE06, where we tested it, that leaves an error of about 2 meV per atom in an insulator, and up to 20 in a metal. Where both functionals give a crystal no moments and a gap of over 0.15 eV, and r²SCAN shows that the coarser mesh displaces its structure, that is corrected in the same way.", "caveats": ["HSEsol keeps HSE06's screening length, which HSE06's authors chose partly by its agreement with 13 solids' measured band gaps, and this crystal may have been among them."]}, "structure": {"cell": {"a": 15.417, "b": 9.082, "c": 15.417, "beta": 108.63}, "sites": [["Al", "4e", 0.0652, 0.0349, 0.1841], ["Al", "4e", 0.1843, 0.0346, 0.5655], ["Al", "4e", 0.3158, 0.5347, 0.4346], ["Al", "4e", 0.4342, 0.5343, 0.8157], ["Mo", "4e", 0.0129, 0.75, 0.0127], ["Mo", "4e", 0.1256, 0.1179, 0.7704], ["Mo", "4e", 0.2295, 0.618, 0.8744], ["Mo", "4e", 0.2699, 0.1177, 0.1251], ["Mo", "4e", 0.3749, 0.6178, 0.2299], ["Mo", "4e", 0.4873, 0.2499, 0.4874], ["O", "4e", 0.0348, 0.6208, 0.6003], ["O", "4e", 0.0035, 0.6635, 0.4091], ["O", "4e", 0.0368, 0.492, 0.2808], ["O", "4e", 0.0903, 0.1617, 0.4971], ["O", "4e", 0.0962, 0.1959, 0.2648], ["O", "4e", 0.1013, 0.6222, 0.0365], ["O", "4e", 0.1366, 0.5899, 0.7758], ["O", "4e", 0.1694, 0.0721, 0.1471], ["O", "4e", 0.1484, 0.0721, 0.6703], ["O", "4e", 0.2185, 0.5085, 0.9631], ["O", "4e", 0.2239, 0.0902, 0.8636], ["O", "4e", 0.235, 0.6958, 0.4035], ["O", "4e", 0.2646, 0.1963, 0.5955], ["O", "4e", 0.2811, 0.4925, 0.5368], ["O", "4e", 0.2768, 0.5893, 0.1366], ["O", "4e", 0.3299, 0.5719, 0.8524], ["O", "4e", 0.3627, 0.0901, 0.2238], ["O", "4e", 0.3523, 0.5716, 0.33], ["O", "4e", 0.4036, 0.6958, 0.7353], ["O", "4e", 0.3996, 0.121, 0.9649], ["O", "4e", 0.4091, 0.6632, 0.5029], ["O", "4e", 0.464, 0.1218, 0.3992], ["O", "4e", 0.4639, 0.5087, 0.2194], ["O", "4e", 0.5031, 0.6622, 0.9093]], "relaxed_in": "HSEsol", "starting_structure": "a measured one from the Crystallography Open Database", "before_relaxation": {"space_group": "P2_1/c", "cell": {"a": 15.425, "b": 9.044, "c": 15.38, "beta": 109}, "sites": [["Al", "4e", 0.05, 0.046, 0.177], ["Al", "4e", 0.179, 0.029, 0.562], ["Al", "4e", 0.313, 0.526, 0.432], ["Al", "4e", 0.42, 0.521, 0.811], ["Mo", "4e", 0.018, 0.745, 0.0154], ["Mo", "4e", 0.1318, 0.122, 0.7738], ["Mo", "4e", 0.2194, 0.626, 0.8663], ["Mo", "4e", 0.2563, 0.111, 0.113], ["Mo", "4e", 0.3805, 0.618, 0.2335], ["Mo", "4e", 0.4888, 0.247, 0.4923], ["O", "4e", 0.0095, 0.608, 0.5897], ["O", "4e", 0.0155, 0.68, 0.4064], ["O", "4e", 0.046, 0.501, 0.2805], ["O", "4e", 0.0737, 0.128, 0.5022], ["O", "4e", 0.0958, 0.19, 0.2648], ["O", "4e", 0.1197, 0.646, 0.0667], ["O", "4e", 0.1236, 0.599, 0.7616], ["O", "4e", 0.1482, 0.069, 0.1282], ["O", "4e", 0.1676, 0.083, 0.6779], ["O", "4e", 0.2013, 0.528, 0.9563], ["O", "4e", 0.2314, 0.105, 0.8707], ["O", "4e", 0.2307, 0.683, 0.3892], ["O", "4e", 0.2506, 0.208, 0.5708], ["O", "4e", 0.2727, 0.515, 0.5369], ["O", "4e", 0.2946, 0.57, 0.1326], ["O", "4e", 0.3225, 0.557, 0.8495], ["O", "4e", 0.3445, 0.098, 0.2175], ["O", "4e", 0.3562, 0.563, 0.3312], ["O", "4e", 0.397, 0.697, 0.7363], ["O", "4e", 0.4036, 0.115, 0.986], ["O", "4e", 0.4073, 0.673, 0.5047], ["O", "4e", 0.4471, 0.139, 0.3917], ["O", "4e", 0.4817, 0.52, 0.2317], ["O", "4e", 0.498, 0.642, 0.9096]]}}, "values": {"volume_Å3_per_atom": 15.04, "density_g_per_cm3": 3.47, "formation_energy_eV_per_atom": -2.338, "band_gap_eV": 5.47, "magnetic_order": "none"}, "measured": ["The calculation began from the structure of COD 1530062 (Harrison et al., Journal of Solid State Chemistry, 1988)."], "notes_on_the_results": {"notes": ["Relaxed Al₂Mo₃O₁₂: space group P2_1/c, which is within 0.1 Å of space group Pbcn, 136 atoms in the primitive cell, 15.04 Å³ per atom, 3.47 g/cm³", "Neighbours: Al1, Al2, Al3 and Al4 have 6 O at 1.86 to 1.90 Å [AlO₆ octahedron]. Mo1, Mo2, Mo3, Mo4, Mo5 and Mo6 have 4 O at 1.74 Å [MoO₄ tetrahedron]. O1, O2, O3, O4, O5, O6, O7, O8, O9, O10, O11, O12, O13, O14, O15, O16, O17, O18, O19, O20, O21, O22, O23 and O24 have 1 Mo at 1.74 Å and 1 Al at 1.86 to 1.90 Å (Mo–O–Al 142 to 174°). The shortest Al–Mo distance is 3.43 Å.", "Formation energy: −2.338 eV per atom, from fcc Al (space group Fm-3m), bcc Mo (space group Im-3m) and O₂ molecules.", "Magnetism: no moments.", "r²SCAN had relaxed the crystal to 14.96 Å³ per atom.", "Band gap (HSEsol): 5.47 eV. Whether it is direct is left open, since the calculated cell is nearly 2 copies of a smaller one, whose bands it folds together. On this structure r²SCAN's gap is 4.41 eV."]}, "run_times": {"this_calculation": ["The learned potential PET-MAD, first guess at the structure, which DFT may not use (136 atoms): 55 s on 4 vCPUs (AMD EPYC).", "r²SCAN single point, 4 runs (136 atoms): from 24 s (2 k-points) to 92 s (9 k-points, spin-polarised) on 16 vCPUs, summing to 4.1 min.", "r²SCAN relaxation (136 atoms, 9 k-points, 6 steps): 59 s on 16 vCPUs (Intel Xeon).", "HSEsol relaxation (136 atoms, 2 k-points, 17 steps): 1.8 h on 32 vCPUs (AMD EPYC).", "r²SCAN single point with band energies, 4 runs (136 atoms, 9 k-points): from 55 s (bands at 10 k-points) to 2.3 min (bands at 30 k-points) on 16 vCPUs (Intel Xeon), summing to 6.5 min.", "HSEsol single point with band energies (136 atoms, 2 k-points, bands at 2 k-points): 68 min on 32 vCPUs (AMD EPYC).", "Together these used 97 vCPU-hours."]}}